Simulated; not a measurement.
{"formula": "Li2ScNpSe4", "space_group": "P2/m", "property": "band gap", "method": {"name": "HSE06, without phonons or spin–orbit coupling", "program": "dft", "known_error": "We have no test on such magnets, and in our tests on four magnetic dioxides of actinides HSE06 missed the measured gap by 0.3 eV on average."}, "notes": ["The least direct gap is taken within one spin.", "HSE06 with spin–orbit coupling isn't set up here for magnets.", "Spin–orbit coupling, which is left out, splits a partly filled f shell, and may change this gap markedly.", "Coordinates of k are in the reciprocal axes of the conventional cell.", "The remaining notes are on the crystal's structure and ground state.", "A partly filled 5f shell has several states in r²SCAN, and a calculation can end in one that is up to 0.1 eV per atom above the lowest, with another gap and another ranking of the magnetic orders.", "The ground state's moments on neptunium are the spins alone, without the orbital moments that spin–orbit coupling brings. The real moments on neptunium, and their order, may be quite different, or they may vanish.", "r²SCAN puts the filled 5f levels of neptunium too high and the empty ones too low, so the real gap may be much wider than r²SCAN's.", "r²SCAN can choose the wrong magnetic order, or give one to a crystal that really has none."], "caution": "The crystal's structure or ground state is in some doubt; see the notes after the results.", "values": {"band_gap_eV": 0.94, "gap_type": "indirect", "valence_top_at": "zone-boundary point k = (0.5, 0, 0)", "conduction_bottom_at": "zone-boundary point k = (0.5, 0.5, −0.5)", "least_direct_gap_eV": 1.08, "least_direct_gap_at": "Γ", "band_gap_with_spin_orbit_eV": null}, "structure": {"cell": {"a": 6.868, "b": 4.02, "c": 6.979, "beta": 109.71}, "sites": [["Li", "1a", 0, 0, 0], ["Li", "1f", 0, 0.5, 0.5], ["Sc", "1e", 0.5, 0.5, 0], ["Np", "1g", 0.5, 0, 0.5], ["Se", "2m", 0.2553, 0, 0.7672], ["Se", "2n", 0.2466, 0.5, 0.231]], "relaxed_in": "r²SCAN", "starting_structure": "a calculated one from the Alexandria database"}, "ground_state": {"method": "r²SCAN", "program": "dft", "energy_above_hull_meV_per_atom": 28, "band_gap_eV": 0.19, "band_gap_with_spin_orbit_eV": 0.0, "magnetic_order": "ferromagnetic", "kind_of_order_is_decided_in_this_method": false}, "notes_on_the_results": {"notes": ["Both edges belong to the majority spin.", "The remaining notes are on the crystal's structure and ground state.", "The magnetic order is undecided, since the lowest states are too close to rank with confidence.", "The gap depends on the order: in r²SCAN and on the same k-points, another state, with opposed spins and no net moment, has a gap that is 0.15 eV wider."]}, "run_times": {"this_property": ["HSE06 single point with band energies, 2 runs (8 atoms, 45 k-points, bands at 7 k-points, spin-polarised): 4.3 to 4.5 min each on 16 vCPUs (Intel Xeon).", "PBEsol+U single point, 2 runs (8 atoms, 18 k-points, spin-polarised): 4 to 88 s each on 4 vCPUs.", "PBEsol+U search for the lowest filling of the orbitals (8 atoms, 18 k-points, spin-polarised, light settings): 78 s on 4 vCPUs (Intel Xeon).", "Together these used 2.5 vCPU-hours."]}}